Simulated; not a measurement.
{"title": "Co-reactant's ligand exchange, on amorphous InGaZnO₄ with 6.9 OH per nm²: first Hf(NMe₂)₄ binds at O–H and loses NMe₂ as HNMe₂; and in this step H₂O replaces the grafted group's NMe₂ with OH, releasing HNMe₂", "sort": "co-reactant's ligand exchange", "process": "Steps of this sort occur in a co-reactant's half-cycle of atomic layer deposition. These molecules and this surface are one of many combinations that were calculated for comparison, and need not be a working process.", "equation": "O–Hf(NMe₂)₃* + H₂O → O–Hf(NMe₂)₂(OH)* + HNMe₂", "notation": "A star marks what is bound to the surface. The atoms before a grafted atom count the surface's hydrogens that its ligands have taken, and it may be bonded to more. NMe₂ is dimethylamido.", "surface": "amorphous InGaZnO₄ with 6.9 OH per nm², carrying the product of O–H* + Hf(NMe₂)₄ → O–Hf(NMe₂)₃* + HNMe₂. Its Hf atom is bonded to one O and one OH of the face's own", "molecules": ["Hf(NMe₂)₄, tetrakis(dimethylamido)hafnium (TDMAH)", "H₂O, water", "HNMe₂, dimethylamine"], "series": [{"series": "on several surfaces: first Hf(NMe₂)₄ binds at X–H and loses NMe₂ as HNMe₂; and in this step H₂O replaces the grafted group's NMe₂ with OH, releasing HNMe₂", "what_changes": "the surface", "here": "amorphous InGaZnO₄ with 6.9 OH per nm²"}, {"series": "on amorphous InGaZnO₄ with 6.9 OH per nm²: first M(NMe₂)₄ binds at O–H and loses NMe₂ as HNMe₂; and in this step H₂O replaces the grafted group's NMe₂ with OH, releasing HNMe₂", "what_changes": "the central atom M", "here": "Hf"}, {"series": "on amorphous InGaZnO₄ with 6.9 OH per nm²: first HfL₄ binds at O–H and loses L as HL; and in this step H₂O replaces the grafted group's L with OH, releasing HL", "what_changes": "the ligand L", "here": "NMe₂"}, {"series": "on amorphous InGaZnO₄ with 6.9 OH per nm²: first a precursor of Hf binds at O–H and loses NMe₂ as HNMe₂; and in this step H₂O replaces the grafted group's NMe₂ with OH, releasing HNMe₂", "what_changes": "the rest of the precursor", "here": "Hf(NMe₂)₄"}], "method": {"slab": "The slab was cut from a glass that the learned potential PET-MAD-S 1.6 quenched from the melt, and that r²SCAN+rVV10 relaxed to zero stress. Its lower part is held, and carries three split water molecules. That potential placed the water, and annealed the slab, and r²SCAN+rVV10 then chose among several forms. This is one patch of 1.2 nm² of one glass, whose sites differ from each other and from other patches'. For this record DFT relaxed all but the 49 held atoms of the slab's 132 (Ga₁₂HfIn₁₂Zn₁₂C₆H₃₁N₃O₅₅), in a periodic cell of 10.83 by 10.76 Å at 88° (1.16 nm²) that is 30 Å high.", "dft": "Plane-wave PAW DFT in our DFT code, with a cutoff of 540 eV (around which the plane waves fade out), the Γ point alone, Gaussian smearing of 0.01 eV and a dipole correction. Each gas is one molecule in a box, at the same cutoff. Structures were converged on r²SCAN+rVV10's own forces, to 0.03 eV/Å unless a doubt says otherwise, by our optimiser, in which a learned potential only chooses the next point. Each energy is then a single point with a search for lower electronic states, magnetic ones included. The values in HSE06-D3(BJ), rev-vdW-DF2 and RPBE are such single points on r²SCAN+rVV10's structures, and not those methods' own minima or saddles. RPBE has no dispersion term, so can put a state that dispersion binds, as it does a large adsorbed molecule, far too high.", "search": "Paths were searched with the potential PET-MAD (PET-MAD-S 1.6, learned from r²SCAN without spin), with D3(BJ) added. From 9 choices of reacting atoms it relaxed 220 poses with the bonds half made, tried to climb from 32 of them to saddles, and drove the bonds from 20 other starts, and found 34 paths, repeats included. The choices were of these sorts: at the grafted Hf, with the molecule's hydrogen going straight to the NMe₂; at the grafted Hf, with the molecule's proton passed on by an OH bonded to two Zn; at the grafted Hf, with the molecule's proton passed on by an OH bonded to one Ga and one Hf; at the grafted Hf, with the molecule's proton passed on by an OH bonded to one Ga and one In. A second learned potential made 176 further searches for saddles and relaxed 200 poses of the adsorbed gas. The path that is given began as the second potential's proposal. 3 of the lowest paths were then tried in DFT. The record gives one that runs downhill from the gas if there is one, and otherwise the lowest, preferring those without side reactions. Each saddle has a negative curvature in DFT, and was followed down on both sides. A lower path, or another reaction altogether, may exist. Any barrier between the gas and the path's start wasn't searched for in DFT.", "zero_point_terms": "They are harmonic, from the vibrations of 17 atoms at and around the reacting bonds, with all the others held. Each is for r²SCAN+rVV10's own states, and needn't suit a method whose value is between others. None is given for a value whose free molecule isn't wholly among those atoms.", "warnings": "The optimiser's points go through the program's interface for dynamics, which can warn of a trajectory's energy whenever the search jumps to an unrelated structure. A real change of electronic state at a given structure shows against its single point, and is then listed as a doubt."}, "known_errors": ["This sort of step missed our check against measurements. Against 4 measured apparent activation energies, of silanes with silica's OH and of water with Al–CH₃, with zero-point terms added, r²SCAN+rVV10 was off by 0.27 eV on average (31% of their mean size), and too low in 2. On the same structures the error was 0.26 eV (30%) in HSE06-D3(BJ), 0.28 eV (33%) in rev-vdW-DF2, 0.48 eV (56%) in RPBE. Of 5 differences over 0.3 eV between those cases, r²SCAN+rVV10 had the right sign in 3, and was off by 0.45 eV (55%) on average. One reference was measured in supercritical CO₂, and one is our slope through two measured rates. No barrier of a metal precursor, or on a nitride, was checked. As a rough test of energies, one molecule's ligand exchanges in r²SCAN+rVV10 released this share of a whole cycle's measured heat, which includes the film's condensation: 72% for Al₂O₃.", "In 97 random steps of this kind, searched with one potential, a second search with twice the tries found a path more than 0.1 eV lower, or one with no barrier, in 16, where barriers averaged 0.9 eV. Three slower ones hadn't ended, and neither search can find a mechanism that wasn't among its routes.", "On our structures, mostly of non-metals, VASP's single points repeated 133 of r²SCAN+rVV10's barriers to 0.008 eV on average (1% of their mean size), and 159 reaction energies to 0.012 eV (1%). A finer k-mesh moved such values by under 0.01 eV on average (under 1%), and by 0.17 eV at most.", "Energies are electronic ones, extrapolated to no smearing, with no zero-point, thermal or entropy terms and no spin–orbit coupling. They hold for this slab and coverage, and the slab's size wasn't varied for this case."], "doubts": ["Some of these results are doubtful; see the notes after them."], "reacting_bonds": {"site_and_mechanism": "at the grafted Hf, with the molecule's proton passed on by an OH bonded to two Zn", "bonds_to_form": ["Hf105–O133", "H134–O61", "H98–N116"], "bonds_to_break": ["O133–H134", "O61–H98"], "bonds_free_to_break_or_stay": ["Hf105–N116"]}, "outcome": "One saddle was found on the path. The path's largest rise is from the path's end to the products apart.", "values": [{"quantity": "barrier, for a later part of the step", "definition": "The energy of the saddle less that of the path's start. In HSE06-D3(BJ) and RPBE, another of the path's saddles or minima gives a larger value, which is the one given.", "eV": {"r²SCAN+rVV10": 0.02, "HSE06-D3(BJ)": 0.16, "rev-vdW-DF2": -0.01, "RPBE": 0.64}, "agreement": "The slab's 3 methods with dispersion lie on both sides of zero, and span 0.17 eV.", "zero_point_term_to_add_eV": {"r²SCAN+rVV10": -0.12}}, {"quantity": "saddle's energy from the gas, for a later part of the step", "definition": "The energy of the saddle less that of the reactants apart. It's negative where the saddle lies below the gas's level.", "eV": {"r²SCAN+rVV10": -1.18, "HSE06-D3(BJ)": -0.91, "rev-vdW-DF2": -1.07, "RPBE": -0.05}, "agreement": "The slab's 3 methods with dispersion agree on the sign, and span 0.27 eV, or 23% of r²SCAN+rVV10's value. RPBE, without dispersion, has the same sign as r²SCAN+rVV10.", "zero_point_term_to_add_eV": {"r²SCAN+rVV10": 0.04}}, {"quantity": "reverse barrier, for a part of the step", "definition": "The energy of the saddle less that of the path's end.", "eV": {"r²SCAN+rVV10": 0.66, "HSE06-D3(BJ)": 0.76, "rev-vdW-DF2": 0.55, "RPBE": 0.77}, "agreement": "The slab's 3 methods with dispersion span 0.21 eV, or 32% of r²SCAN+rVV10's value.", "zero_point_term_to_add_eV": {"r²SCAN+rVV10": -0.13}}, {"quantity": "largest rise", "definition": "Each method's own largest rise from one state to a later one, between the reactants and the products, among the states that it calculated. In r²SCAN+rVV10 it's from the path's end to the products apart.", "eV": {"r²SCAN+rVV10": 0.9, "HSE06-D3(BJ)": 0.78, "rev-vdW-DF2": 0.74, "RPBE": 0.67}, "agreement": "The slab's 3 methods with dispersion span 0.16 eV, or 18% of r²SCAN+rVV10's value."}, {"quantity": "adsorption energy", "definition": "The energy of the adsorbed complex less that of the reactants apart. It's negative where the gas binds, before it reacts. Only places near the reacting sites were searched.", "eV": {"r²SCAN+rVV10": -1.08, "HSE06-D3(BJ)": -1.07, "rev-vdW-DF2": -1.07, "RPBE": -0.69}, "agreement": "The slab's 3 methods with dispersion agree on the sign, and span 0.01 eV, or 1% of r²SCAN+rVV10's value. RPBE, without dispersion, has the same sign as r²SCAN+rVV10.", "zero_point_term_to_add_eV": {"r²SCAN+rVV10": 0.12}}, {"quantity": "reaction energy", "definition": "The energy of the products apart less that of the reactants apart. It's negative where the step releases energy. The surface after was relaxed from this path's end, and may not be in its lowest form.", "eV": {"r²SCAN+rVV10": -0.93, "HSE06-D3(BJ)": -0.89, "rev-vdW-DF2": -0.88, "RPBE": -1.1}, "agreement": "The slab's 3 methods with dispersion agree on the sign, and span 0.05 eV, or 5% of r²SCAN+rVV10's value. RPBE, without dispersion, has the same sign as r²SCAN+rVV10."}, {"quantity": "reaction energy to the lowest product found", "definition": "The same equation's energy, to the lowest product of a separate search over sites and conformers, which a learned potential proposed and DFT relaxed. No path to that product was calculated. This case's series take this value. Its route or site, before it relaxed: at the grafted Hf, with the molecule's hydrogen going straight to the NMe₂. In it Hf105 is bonded to O97, O133, N125, O66 and N107; O133 is bonded to H135 and Hf105.", "eV": {"r²SCAN+rVV10": -1.04, "HSE06-D3(BJ)": -1.04, "rev-vdW-DF2": -1.03, "RPBE": -1.49}, "agreement": "The slab's 3 methods with dispersion agree on the sign, and span 0.01 eV, or 1% of r²SCAN+rVV10's value. RPBE, without dispersion, has the same sign as r²SCAN+rVV10."}, {"quantity": "reaction energy before anything leaves", "definition": "The energy of the path's end less that of the reactants apart.", "eV": {"r²SCAN+rVV10": -1.84, "HSE06-D3(BJ)": -1.67, "rev-vdW-DF2": -1.62, "RPBE": -0.81}, "agreement": "The slab's 3 methods with dispersion agree on the sign, and span 0.22 eV, or 12% of r²SCAN+rVV10's value. RPBE, without dispersion, has the same sign as r²SCAN+rVV10.", "zero_point_term_to_add_eV": {"r²SCAN+rVV10": 0.16}}, {"quantity": "desorption energy of what leaves", "definition": "The energy of the products apart less that of the path's end. It includes the surface's relaxation afterwards, and no barrier to it was searched for.", "eV": {"r²SCAN+rVV10": 0.9, "HSE06-D3(BJ)": 0.78, "rev-vdW-DF2": 0.74, "RPBE": -0.29}, "agreement": "The slab's 3 methods with dispersion agree on the sign, and span 0.16 eV, or 18% of r²SCAN+rVV10's value. RPBE, without dispersion, has the opposite sign to r²SCAN+rVV10."}], "notes": ["No rate is given, since the barrier or the vibrations that were calculated don't support one."], "states": {"about": "All of these are r²SCAN+rVV10's, unless a key names another method. An atom's number is its place in the cell, and a bonded neighbour is any atom within about 1.3 times the sum of the covalent radii, which at a saddle can be a mere contact. Energies count from the surface before the step, with any arriving gas far away. An imaginary wavenumber is from DFT's curvature along a direction that the optimiser's model gave, so its size is a lower limit. Stiff vibrations are the harmonic ones above 1300 cm⁻¹, of the atoms around the reacting bonds alone. A slab's gap and edges are those of the whole thin slab at its k-points, surface states and underside included, so they aren't the material's own. Where a molecule has no bound empty level, its LUMO is a state of its box. The dipole is the whole cell's, and is positive where its positive end is on top.", "in_order": [{"state": "the surface before the step", "is": "a minimum", "lengths_Å": {"H98–N116": 1.99, "O61–H98": 0.98, "Hf105–N116": 2.09}, "stiff_vibrations_per_cm": [3337, 3427], "bonded_neighbours_Å": {"O61": "H98 0.98, Zn75 1.96, Zn60 1.96", "H98": "O61 0.98", "Hf105": "O97 1.91, O66 2.21, N125 2.05, N116 2.09, N107 2.28", "N116": "C117 1.45, C115 1.46, Hf105 2.09"}, "bader_charges_e": {"O61": -1.28, "H98": 0.6, "Hf105": 2.52, "N116": -1.28}, "gap_eV": {"r²SCAN+rVV10": 1.07, "HSE06-D3(BJ)": 1.99}, "band_edges_from_the_vacuum_eV": {"r²SCAN+rVV10": {"highest_filled": -4.67, "lowest_empty": -3.6}, "HSE06-D3(BJ)": {"highest_filled": -5.28, "lowest_empty": -3.29}}, "dipole_e_Å": -0.1}, {"state": "the arriving gas", "is": "a molecule of H₂O", "lengths_Å": {"O133–H134": 0.96}, "stiff_vibrations_per_cm": [1642, 3811, 3913], "bonded_neighbours_Å": {"O133": "H134 0.96, H135 0.96", "H134": "O133 0.96"}, "bader_charges_e": {"O133": -1.13, "H134": 0.57}, "homo_lumo_gap_eV": {"r²SCAN+rVV10": 7.22, "HSE06-D3(BJ)": 7.97}}, {"state": "the adsorbed complex", "is": "a minimum off the path, the lowest that was found with the gas whole, which may lie at another site", "energy_eV": -1.08, "lengths_Å": {"O133–H134": 0.98, "O133–H104": 1.66, "H135–O97": 1.84}, "stiff_vibrations_per_cm": [1649, 3358, 3460, 3520, 3543], "bonded_neighbours_Å": {"O97": "Ga83 1.82, Hf105 1.93", "H104": "O76 1.00", "O133": "H134 0.98, H135 0.98", "H134": "O133 0.98", "H135": "O133 0.98"}, "bader_charges_e": {"O97": -1.3, "H104": 0.64, "O133": -1.25, "H134": 0.62, "H135": 0.63, "sum over the atoms from the gas": -0.01}, "gap_eV": {"r²SCAN+rVV10": 1.03, "HSE06-D3(BJ)": 1.94}, "dipole_e_Å": -0.2}, {"state": "the path's start", "is": "a minimum", "energy_eV": -1.2, "lengths_Å": {"Hf105–O133": 2.21, "H134–O61": 1.63, "H98–N116": 1.02, "O133–H134": 1.01, "O61–H98": 1.89, "Hf105–N116": 2.41}, "stiff_vibrations_per_cm": [1321, 1456, 1683, 2314, 2954, 3151, 3332], "bonded_neighbours_Å": {"O61": "H103 1.04, Zn75 1.99, Zn60 2.01", "H98": "N116 1.02", "Hf105": "O97 1.95, O66 2.09, O133 2.21, N125 2.06, N107 2.30, N116 2.41", "N116": "H98 1.02, C117 1.47, C115 1.48, Hf105 2.41", "O133": "H135 1.00, H134 1.01, Hf105 2.21", "H134": "O133 1.01"}, "bader_charges_e": {"O61": -1.31, "H98": 0.43, "Hf105": 2.59, "N116": -1.12, "O133": -1.3, "H134": 0.65, "sum over the atoms from the gas": -0.02}, "gap_eV": {"r²SCAN+rVV10": 1.24, "HSE06-D3(BJ)": 2.18}, "dipole_e_Å": 0.06, "other_bonds_since_the_reactants": "O61–H103 formed, and O102–H103 parted"}, {"state": "the saddle", "is": "a saddle", "energy_eV": -1.18, "lengths_Å": {"Hf105–O133": 2.18, "H134–O61": 1.45, "H98–N116": 1.02, "O133–H134": 1.06, "O61–H98": 1.94, "Hf105–N116": 2.41}, "angles_deg": {"H134–O133–Hf105": 110, "N116–Hf105–O133": 76, "O133–H134–O61": 171, "H98–O61–H134": 71, "O61–H98–N116": 145, "Hf105–N116–H98": 100}, "imaginary_wavenumber_per_cm": 580, "stiff_vibrations_per_cm": [1306, 1336, 1432, 1453, 1691, 2154, 3332, 3360], "bonded_neighbours_Å": {"O61": "H103 1.16, Zn75 1.99, Zn60 2.00", "H98": "N116 1.02", "Hf105": "O97 1.95, O66 2.10, O133 2.18, N125 2.06, N107 2.31, N116 2.41", "N116": "H98 1.02, C117 1.47, C115 1.47, Hf105 2.41", "O133": "H135 0.98, H134 1.06, Hf105 2.18", "H134": "O133 1.06"}, "bader_charges_e": {"O61": -1.3, "H98": 0.42, "Hf105": 2.59, "N116": -1.12, "O133": -1.29, "H134": 0.65}, "gap_eV": {"r²SCAN+rVV10": 1.19, "HSE06-D3(BJ)": 2.13}, "dipole_e_Å": 0.03, "other_bonds_since_the_reactants": "O61–H103 formed, and O102–H103 parted"}, {"state": "the path's end", "is": "a minimum", "energy_eV": -1.84, "lengths_Å": {"Hf105–O133": 2.07, "H134–O61": 0.98, "H98–N116": 1.02, "O133–H134": 1.87, "O61–H98": 2.09, "Hf105–N116": 2.43}, "stiff_vibrations_per_cm": [1496, 3391, 3481, 3533, 3689], "bonded_neighbours_Å": {"O61": "H134 0.98, Zn75 1.96, Zn60 1.96", "H98": "N116 1.02", "Hf105": "O97 1.97, O133 2.07, O66 2.15, N125 2.07, N107 2.35, N116 2.43", "N116": "H98 1.02, C117 1.47, C115 1.47, Hf105 2.43", "O133": "H135 0.97, Hf105 2.07", "H134": "O61 0.98"}, "bader_charges_e": {"O61": -1.3, "H98": 0.41, "Hf105": 2.6, "N116": -1.1, "O133": -1.27, "H134": 0.61}, "gap_eV": {"r²SCAN+rVV10": 0.9, "HSE06-D3(BJ)": 1.82}, "dipole_e_Å": -0.08}, {"state": "the surface after the step", "is": "a minimum", "lengths_Å": {"Hf105–O133": 2.04, "H134–O61": 0.96, "O133–H134": 2.95}, "stiff_vibrations_per_cm": [3465, 3578, 3795], "bonded_neighbours_Å": {"O61": "H134 0.96, Zn75 1.95, Zn60 1.97", "Hf105": "O97 1.92, O133 2.04, O66 2.12, N125 2.04, N107 2.29", "O133": "H135 0.97, Hf105 2.04", "H134": "O61 0.96"}, "bader_charges_e": {"O61": -1.24, "Hf105": 2.56, "O133": -1.28, "H134": 0.58}, "gap_eV": {"r²SCAN+rVV10": 1.25, "HSE06-D3(BJ)": 2.18}, "band_edges_from_the_vacuum_eV": {"r²SCAN+rVV10": {"highest_filled": -4.89, "lowest_empty": -3.64}, "HSE06-D3(BJ)": {"highest_filled": -5.5, "lowest_empty": -3.32}}, "dipole_e_Å": -0.14}, {"state": "the leaving gas", "is": "a molecule of C₂H₇N", "lengths_Å": {"H98–N116": 1.01}, "stiff_vibrations_per_cm": [1477, 3517], "bonded_neighbours_Å": {"H98": "N116 1.01", "N116": "H98 1.01, C115 1.45, C117 1.45"}, "bader_charges_e": {"H98": 0.34, "N116": -1.03}, "homo_lumo_gap_eV": {"r²SCAN+rVV10": 5.15, "HSE06-D3(BJ)": 5.61}}]}, "structures": {"about": "Positions in Å of the reacting groups and the atoms that hold them, with the vacuum along +z. The slab is periodic in its plane, so two bonded atoms may be printed a cell apart. The minima and saddles are r²SCAN+rVV10's.", "the path's start": "Zn60 4.12 8.64 14.09; O61 2.75 8.49 15.55; O66 6.58 5.75 16.18; Zn75 1.90 10.24 15.14; O97 6.20 8.68 17.15; H98 3.50 8.72 17.27; H103 2.06 7.80 15.18; Hf105 5.57 6.90 17.61; N107 7.72 6.53 18.32; C115 4.03 9.46 19.07; N116 3.71 8.32 18.19; C117 2.45 7.68 18.61; H118 4.94 9.94 18.71; H119 4.17 9.11 20.09; H120 3.21 10.19 19.06; H121 2.20 6.85 17.94; H122 2.57 7.28 19.62; H123 1.63 8.39 18.60; N125 4.98 5.91 19.33; O133 4.01 6.29 16.17; H134 3.39 7.06 15.98; H135 4.22 5.86 15.30", "the saddle": "Zn60 4.10 8.62 14.11; O61 2.71 8.43 15.54; O66 6.55 5.79 16.18; Zn75 1.91 10.21 15.14; O97 6.22 8.71 17.17; H98 3.50 8.79 17.27; H103 1.96 7.63 15.14; Hf105 5.56 6.95 17.63; N107 7.72 6.52 18.32; C115 4.06 9.55 19.06; N116 3.71 8.40 18.19; C117 2.46 7.77 18.65; H118 4.95 10.03 18.66; H119 4.25 9.20 20.07; H120 3.23 10.27 19.08; H121 2.19 6.94 17.99; H122 2.59 7.39 19.66; H123 1.64 8.50 18.64; N125 4.98 5.99 19.36; O133 3.98 6.39 16.23; H134 3.38 7.23 16.00; H135 4.19 5.95 15.37", "the path's end": "Zn60 4.12 8.64 14.10; O61 2.85 8.66 15.60; O66 6.53 5.83 16.17; Zn75 1.86 10.30 15.21; O97 6.16 8.70 17.15; H98 3.68 9.01 17.48; H103 1.62 7.40 14.94; Hf105 5.46 6.93 17.68; N107 7.68 6.50 18.31; C115 4.23 9.63 19.30; N116 3.80 8.55 18.39; C117 2.48 8.03 18.78; H118 5.19 10.01 18.95; H119 4.33 9.24 20.31; H120 3.50 10.44 19.31; H121 2.18 7.22 18.11; H122 2.55 7.61 19.79; H123 1.72 8.81 18.77; N125 4.95 6.01 19.46; O133 3.89 6.28 16.50; H134 2.97 7.87 16.16; H135 4.11 6.06 15.59"}, "notes_on_the_results": {"doubts": ["At the path's start O61–H98 parted already. No saddle was located for that, and one may lie higher.", "By the path's start, O102–H103 parted too. The equation doesn't show that, and the energies include it.", "One of the potential's lowest adsorbed complexes reacted as DFT relaxed it, by this step or another, so there may be a way with no barrier, or a deeper well before the saddle.", "The barrier counts from the path's start, in which a bond has already changed, and which lies 0.12 eV below the whole adsorbed gas."]}, "run_times": ["search for the lowest product with the learned potential PET-MAD and D3(BJ), 2 runs (135 to 142 atoms): 482 to 844 s each on 16 vCPUs (AMD EPYC, Intel Xeon).", "first guesses at the step's saddles with the learned potential PET-MAD and D3(BJ), 2 runs (135 to 142 atoms): 507 to 641 s each on 16 vCPUs (AMD EPYC, Intel Xeon).", "relaxations with a learned potential, and not DFT, 3 runs (125 to 135 atoms): 37 to 54 s each on one shared H100.", "checks of the proposed structures with the learned potential PET-MAD and D3(BJ), 3 runs (135 to 142 atoms): 61 to 695 s each on 8 vCPUs (AMD EPYC, Intel Xeon).", "r²SCAN+rVV10 relaxation in our DFT code, with the learned potential PET-MAD choosing the steps, 17 runs (105 to 135 atoms): 65 to 400 s each on 16 vCPUs (AMD EPYC, Intel Xeon).", "r²SCAN+rVV10 single point in our DFT code, with a search for lower electronic states, 20 runs (105 to 135 atoms): 72 to 362 s each on 16 vCPUs (AMD EPYC, Intel Xeon, Intel Xeon 6975P-C, Intel Xeon Platinum 8259CL).", "r²SCAN+rVV10 relaxation of a molecule in our DFT code, with the learned potential PET-MAD choosing the steps (37 atoms): 97 s on 16 vCPUs (AMD EPYC).", "r²SCAN+rVV10 single point of a molecule in our DFT code, with a search for lower electronic states (37 atoms): 53 s on 16 vCPUs (AMD EPYC).", "relaxations with the learned potential PET-MAD and D3(BJ), 2 runs (125 to 132 atoms): 147 to 166 s each on 16 vCPUs (Intel Xeon).", "search for the step's paths with the learned potential PET-MAD and D3(BJ) (135 atoms): 6,510 s on 16 vCPUs (AMD EPYC).", "searches for saddles and their ends with a learned potential, and not DFT, 3 runs (135 atoms): 27 to 696 s each on one shared H100.", "turning groups about their bonds, with no energies: 3 s on 4 vCPUs (AMD EPYC).", "r²SCAN+rVV10 relaxation of a molecule in our DFT code, with the learned potential PET-MAD choosing the steps, 3 runs (3 to 10 atoms): 12 to 21 s each on 8 vCPUs (AMD EPYC).", "r²SCAN+rVV10 single point of a molecule in our DFT code, with a search for lower electronic states, 3 runs (3 to 10 atoms): 15 to 89 s each on 8 vCPUs (AMD EPYC, Intel Xeon).", "r²SCAN+rVV10 search for saddles and their ends in our DFT code, with the learned potential PET-MAD choosing the steps (135 atoms): 2,606 s on 16 vCPUs (Intel Xeon).", "rev-vdW-DF2 single point in our DFT code, with a search for lower electronic states, 3 runs (125 to 135 atoms): 68 to 124 s each on 16 vCPUs (Intel Xeon).", "RPBE single point in our DFT code, with a search for lower electronic states, 3 runs (125 to 135 atoms): 42 to 52 s each on 16 vCPUs (AMD EPYC, Intel Xeon 6975P-C).", "HSE06-D3(BJ) single point in our DFT code, with a search for lower electronic states, 3 runs (125 to 135 atoms): 16 to 19 s each on one H100.", "ωB97M-V single point in our DFT code, with a search for lower electronic states (125 atoms): 28 s on one H100.", "rev-vdW-DF2 single point of a molecule in our DFT code, with a search for lower electronic states, 2 runs (3 to 10 atoms): 11 to 15 s each on 8 vCPUs (AMD EPYC).", "RPBE single point of a molecule in our DFT code, with a search for lower electronic states, 2 runs (3 to 10 atoms): 6 to 8 s each on 8 vCPUs (AMD EPYC).", "HSE06-D3(BJ) single point of a molecule in our DFT code, with a search for lower electronic states, 2 runs (3 to 10 atoms): 12 to 19 s each on 8 vCPUs (AMD EPYC).", "rev-vdW-DF2 single points on 4 structures in our DFT code, with a search for lower electronic states (135 atoms): 367 s on 16 vCPUs (AMD EPYC).", "RPBE single points on 4 structures in our DFT code, with a search for lower electronic states (135 atoms): 436 s on 16 vCPUs (Intel Xeon).", "HSE06-D3(BJ) single points on 4 structures in our DFT code, with a search for lower electronic states (135 atoms): 61 s on one H100.", "r²SCAN+rVV10 force constants by finite differences in our DFT code, 6 runs (125 to 135 atoms): 674 to 1,327 s each on 16 vCPUs (AMD EPYC, Intel Xeon).", "r²SCAN+rVV10 force constants by finite differences in our DFT code, 2 runs (3 to 10 atoms): 35 to 69 s each on 8 vCPUs (AMD EPYC)."]}